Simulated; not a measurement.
{"formula": "LaMnN3", "space_group": "P-1", "property": "electric field gradients and quadrupole couplings", "method": {"name": "r²SCAN", "program": "dft", "known_error": "In our tests on 74 crystals, none a known magnet or with a U, 83 quadrupole couplings lay typically 10% from the measured ones, but small ones can be far off, and in four salts with nearly degenerate d orbitals Fe's Mössbauer splittings were mostly 1.6 to 3 times too large."}, "notes": ["The gradients are for atoms at rest. Vzz is the tensor's principal value of largest size. A coupling is the size of eQVzz/h, for the isotope's tabulated quadrupole moment Q (Stone, IAEA, INDC(NDS)-0833, 2021). A site's number counts its element's sites in the structure's order.", "The gradients are those of the magnetic state, whose order, uneven filling of the orbitals or slight distortion can give a site a gradient or an asymmetry that the structure's symmetry forbids. Where it makes a site's atoms differ, the largest is given. An NQR line leaves out the hyperfine field of that order, which would split it.", "The remaining notes are on the crystal's structure and ground state.", "r²SCAN can choose the wrong magnetic order, or give one to a crystal that really has none."], "caution": "The crystal's structure or ground state is in some doubt; see the notes after the results.", "structure": {"cell": {"a": 4.108, "b": 5.544, "c": 6.421, "alpha": 72.47, "beta": 81, "gamma": 78.07}, "sites": [["La", "2i", 0.2635, 0.3275, 0.2523], ["Mn", "2i", 0.1232, 0.1096, 0.8181], ["N", "2i", 0.1499, 0.7474, 0.9539], ["N", "2i", 0.2044, 0.7685, 0.4028], ["N", "2i", 0.5043, 0.794, 0.3434]], "relaxed_in": "r²SCAN", "starting_structure": "a calculated one from the Alexandria database"}, "values": {"sites": {"La": {"Vzz_1e21_V_per_m2": 8.44, "asymmetry": 0.16, "isotope": "139La", "quadrupole_coupling_size_MHz": 42.1, "highest_NQR_line_MHz": 8.99}, "Mn": {"Vzz_1e21_V_per_m2": 5.88, "asymmetry": 0.3, "Vzz_axis": "at 77° to its shortest bond (to N)", "isotope": "55Mn", "quadrupole_coupling_size_MHz": 47.0, "highest_NQR_line_MHz": 13.8}, "N1": {"Vzz_1e21_V_per_m2": -1.48, "asymmetry": 0.62, "isotope": "14N", "quadrupole_coupling_size_MHz": 0.733, "highest_NQR_line_MHz": 0.664}, "N2": {"Vzz_1e21_V_per_m2": 2.43, "asymmetry": 0.26, "isotope": "14N", "quadrupole_coupling_size_MHz": 1.2, "highest_NQR_line_MHz": 0.978}, "N3": {"Vzz_1e21_V_per_m2": -1.48, "asymmetry": 0.17, "isotope": "14N", "quadrupole_coupling_size_MHz": 0.733, "highest_NQR_line_MHz": 0.58}}}, "ground_state": {"method": "r²SCAN", "program": "dft", "energy_above_hull_meV_per_atom": 59, "magnetic_order": "antiferromagnetic"}, "notes_on_the_results": {"notes": ["By Löwdin's projections, Mn's d orbitals hold 5.53 electrons, and dxy + dx²−y² − (dxz + dyz)/2 − dz² is −0.01, with z along the axis of Vzz. These counts move charge from anions to cations, so they compare only between sites with like neighbours, and to about 0.03 electron. A positive imbalance makes Vzz more positive, but uneven p orbitals, which aren't counted, often outweigh it.", "The remaining notes are on the crystal's structure and ground state.", "The crystal's relaxation moved far from the starting structure.", "Without a U, the gap in r²SCAN of a compound with moments on an open d shell can be several times too narrow."]}, "run_times": {"this_property": ["r²SCAN single point with electric field gradients (10 atoms, 315 k-points, spin-polarised): 44 s on 16 vCPUs (AMD EPYC).", "r²SCAN single point (10 atoms, 315 k-points, spin-polarised): 47 s on 16 vCPUs (AMD EPYC).", "Together these used 24 vCPU-minutes."]}}